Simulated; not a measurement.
{"formula": "C10H18O10Sr", "space_group": "P-1", "property": "one free layer's structure and bands, and the energy to peel it off the crystal", "method": {"name": "r²SCAN+rVV10, with HSE06 for the gap that is marked so", "program": "dft", "known_error": "In our tests its exfoliation energies lay within the wide scatter of measurements for three crystals and 35% under the one measurement for a fourth, the gaps of 11 monolayers were on average a fifth narrower than tunnelling spectra give on a substrate (which itself narrows them), and the ionisation energies of three dichalcogenides were within 0.15 eV of the usual values on a substrate, so that with the narrow gaps their affinities came out 0.4 to 0.6 eV too large, while wide-gap BN's ionisation energy was 1.5 eV too small. Those tests were all without HSE06."}, "notes": ["The layers touch through hydrogen atoms and may be held by hydrogen bonds, which hold none of the crystals in our tests.", "Here k is in the reciprocal vectors of the layer's cell.", "The layer's values leave out spin–orbit coupling.", "The shortest contact between the crystal's layers is H–O.", "The layer was relaxed with about 14 Å of vacuum between its images, keeping its symmetry, and wasn't tested for distortions or unstable vibrations. Its cell is converged to about 0.3% by its stress, with any steps made between relaxations in fixed cells.", "The space group and the ground state are the bulk crystal's, as are the sizes of the errors in the later notes, though their warnings about the method hold for the layer too.", "The remaining notes are on the crystal's structure and ground state.", "The gap in r²SCAN+rVV10 is typically 20 to 30% too narrow, by our tests."], "caution": "Some of these results are doubtful; see the notes after them.", "values": {"exfoliation_energy_meV_per_Å2": 24.6, "exfoliation_energy_meV_per_atom": 22, "exfoliation_energy_without_relaxing_the_layer_meV_per_Å2": 32.6, "layer_band_gap_eV": 4.86, "layer_gap_is_direct": null, "layer_least_direct_gap_eV": 4.96, "layer_least_direct_gap_at": "k = (0, 0.5)", "layer_band_gap_hse06_eV": 5.98, "layer_ionisation_energy_eV": 5.76, "layer_electron_affinity_eV": 0.9, "layer_magnetic_order": "none", "layer_thickness_between_outermost_nuclei_Å": 13.03, "layer_strain_when_freed_percent": {"least": -2.4, "greatest": 1.1}, "layer_spacing_in_the_crystal_Å": 10.04, "shortest_contact_between_layers_Å": 1.64}, "structure": {"free_layer": {"layer_group_in_its_standard_setting": "p-1", "cell": {"a": 6.962, "b": 9.96, "gamma": 98.36}, "columns": ["element", "x", "y", "height_Å"], "atoms": [["Sr", 0.7641, 0.5688, -0.953], ["Sr", 0.2359, 0.4312, 0.953], ["H", 0.9915, 0.01, -6.516], ["H", 0.3527, 0.8991, -4.62], ["H", 0.6563, 0.1754, -4.294], ["H", 0.7831, 0.6937, -4.108], ["H", 0.1588, 0.6792, -3.748], ["H", 0.649, 0.5567, -3.722], ["H", 0.2273, 0.9894, -3.507], ["H", 0.7265, 0.9735, -3.045], ["H", 0.4888, 0.1366, -2.996], ["H", 0.9204, 0.1063, -2.871], ["H", 0.0368, 0.7767, -2.661], ["H", 0.4739, 0.7638, -2.599], ["H", 0.3214, 0.3449, -2.091], ["H", 0.0866, 0.3329, -1.98], ["H", 0.3541, 0.871, -1.603], ["H", 0.2098, 0.1676, -1.117], ["H", 0.5964, 0.0737, -0.81], ["H", 0.8365, 0.1474, -0.581], ["H", 0.1635, 0.8527, 0.581], ["H", 0.4036, 0.9263, 0.81], ["H", 0.7903, 0.8324, 1.117], ["H", 0.6459, 0.129, 1.603], ["H", 0.9134, 0.6671, 1.98], ["H", 0.6786, 0.6551, 2.091], ["H", 0.5261, 0.2362, 2.599], ["H", 0.9632, 0.2233, 2.661], ["H", 0.0796, 0.8937, 2.871], ["H", 0.5112, 0.8634, 2.996], ["H", 0.2735, 0.0265, 3.045], ["H", 0.7727, 0.0106, 3.507], ["H", 0.351, 0.4433, 3.722], ["H", 0.8411, 0.3208, 3.748], ["H", 0.2169, 0.3063, 4.108], ["H", 0.3437, 0.8246, 4.294], ["H", 0.6473, 0.1009, 4.62], ["H", 0.0085, 0.99, 6.516], ["C", 0.0591, 0.9028, -5.106], ["C", 0.2144, 0.8952, -4.087], ["C", 0.6419, 0.1718, -3.202], ["C", 0.1743, 0.7732, -3.167], ["C", 0.6863, 0.3175, -2.719], ["C", 0.7681, 0.0742, -2.61], ["C", 0.3347, 0.7737, -2.136], ["C", 0.7461, 0.0641, -1.096], ["C", 0.2941, 0.665, -1.076], ["C", 0.7868, 0.9322, -0.513], ["C", 0.2132, 0.0678, 0.513], ["C", 0.7059, 0.335, 1.076], ["C", 0.2539, 0.9359, 1.096], ["C", 0.6653, 0.2263, 2.136], ["C", 0.2319, 0.9258, 2.61], ["C", 0.3137, 0.6825, 2.719], ["C", 0.8257, 0.2268, 3.167], ["C", 0.3581, 0.8282, 3.202], ["C", 0.7856, 0.1048, 4.087], ["C", 0.9409, 0.0972, 5.106], ["O", 0.0995, 0.0125, -5.901], ["O", 0.911, 0.8234, -5.249], ["O", 0.7071, 0.6449, -3.401], ["O", 0.5493, 0.3888, -2.717], ["O", 0.8561, 0.3649, -2.363], ["O", 0.2062, 0.3163, -1.523], ["O", 0.8213, 0.8357, -1.177], ["O", 0.122, 0.6127, -0.826], ["O", 0.2234, 0.0715, -0.81], ["O", 0.4364, 0.631, -0.437], ["O", 0.5636, 0.369, 0.437], ["O", 0.7765, 0.9285, 0.81], ["O", 0.878, 0.3873, 0.826], ["O", 0.1787, 0.1643, 1.177], ["O", 0.7938, 0.6837, 1.523], ["O", 0.1439, 0.6351, 2.363], ["O", 0.4507, 0.6112, 2.717], ["O", 0.2929, 0.3551, 3.401], ["O", 0.089, 0.1766, 5.249], ["O", 0.9005, 0.9875, 5.901]], "relaxed_in": "r²SCAN+rVV10"}, "bulk_crystal": {"cell": {"a": 6.958, "b": 10.051, "c": 11.041, "alpha": 111.58, "beta": 98.74, "gamma": 96.46}, "sites": [["Sr", "2i", 0.231, 0.0242, 0.4008], ["H", "2i", -0.0149, 0.0775, 0.8971], ["H", "2i", 0.0576, 0.5314, 0.4065], ["H", "2i", 0.0777, 0.5124, 0.8424], ["H", "2i", 0.1085, 0.4982, 0.0682], ["H", "2i", 0.1634, 0.3452, 0.1986], ["H", "2i", 0.1237, 0.869, 0.7763], ["H", "2i", 0.186, 0.0375, 0.1052], ["H", "2i", 0.1712, 0.7068, 0.6653], ["H", "2i", 0.2384, 0.2923, 0.8918], ["H", "2i", 0.2389, 0.2395, 0.695], ["H", "2i", 0.303, 0.6221, 0.4495], ["H", "2i", 0.3263, 0.3815, 0.6109], ["H", "2i", 0.3632, 0.4855, 0.2321], ["H", "2i", 0.3201, 0.8024, 0.9735], ["H", "2i", 0.3617, 0.6454, 0.8497], ["H", "2i", 0.4629, 0.2001, 0.2494], ["H", "2i", 0.4878, 0.9566, 0.8697], ["H", "2i", 0.471, 0.2478, 0.6904], ["C", "2i", 0.0784, 0.53, 0.1684], ["C", "2i", 0.1119, 0.6944, 0.2285], ["C", "2i", 0.2075, 0.5162, 0.3912], ["C", "2i", 0.2112, 0.4632, 0.2438], ["C", "2i", 0.2612, 0.4092, 0.4502], ["C", "2i", 0.234, 0.8227, 0.7206], ["C", "2i", 0.2473, 0.8875, 0.6167], ["C", "2i", 0.3821, 0.2224, 0.0103], ["C", "2i", 0.4194, 0.7619, 0.9051], ["C", "2i", 0.4306, 0.8409, 0.8115], ["O", "2i", 0.0364, 0.2417, 0.7754], ["O", "2i", 0.0876, 0.8995, 0.5527], ["O", "2i", 0.1473, -0.0245, 0.1507], ["O", "2i", 0.2372, 0.133, -0.0018], ["O", "2i", 0.2577, 0.2811, 0.3839], ["O", "2i", 0.2844, 0.7642, 0.2805], ["O", "2i", 0.3071, 0.4654, 0.5822], ["O", "2i", 0.3379, 0.2441, 0.6418], ["O", "2i", 0.3745, 0.3127, 0.9488], ["O", "2i", 0.4125, 0.925, 0.5943]], "relaxed_in": "r²SCAN+rVV10", "starting_structure": "a measured one from the Crystallography Open Database"}}, "ground_state": {"method": "r²SCAN+rVV10", "program": "dft", "energy_above_hull_meV_per_atom": 88, "magnetic_order": "none"}, "notes_on_the_results": {"notes": ["The layer changes its shape when it's freed, with atoms moving by up to 0.8 Å.", "The layer's gap comes out indirect, with its valence top at Γ and its conduction bottom at k = (0.5, 0), but by under 0.1 eV, too little for the method to settle.", "In HSE06, by the DFT code, at the same positions and without spin–orbit coupling, the layer's gap is 5.98 eV, direct or nearly so. The crystal's gap in HSE06 is 6.45 eV.", "The remaining notes are on the crystal's structure and ground state.", "The crystal's relaxation moved far from the starting structure."]}, "run_times": {"this_property": ["r²SCAN+rVV10 single point, 9 runs (78 atoms): from 18 s (36 k-points) to 31 s (12 k-points, cell with vacuum) on 16 vCPUs, summing to 3.1 min.", "r²SCAN+rVV10 relaxation in a fixed cell, 7 runs (78 atoms): from 49 s (36 k-points, 10 steps) to 1.9 min (12 k-points, cell with vacuum, 18 steps) on 16 vCPUs (AMD EPYC), summing to 10 min.", "r²SCAN+rVV10 single point with band energies, 2 runs (78 atoms, 12 k-points, cell with vacuum): 59 s (bands at 40 k-points) and 61 s (bands at 42 k-points) on 16 vCPUs (AMD EPYC).", "HSE06 single point with band energies, 2 runs (78 atoms, bands at 3 k-points): 30 s (12 k-points) and 64 s (6 k-points, cell with vacuum) on 32 vCPUs (AMD EPYC).", "Together these used 5.0 vCPU-hours."]}}